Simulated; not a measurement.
{"formula": "NaAuS3", "space_group": "C2/c", "property": "effective masses", "method": {"name": "r²SCAN without spin–orbit coupling or phonons, as the bare bands' conductivity masses, averaged over each edge's carriers at 300 K", "program": "The DFT code and BoltzTraP2 26.3.1", "known_error": "In our tests against HSE06 with spin–orbit coupling, r²SCAN's mean masses were 8% off for the electrons of 12 semiconductors and 13% off for the holes of nine, which were mostly too light."}, "notes": ["A carrier's mass is the harmonic mean over directions.", "The distance to the next band is the least at one k-point, among the states within 0.1 eV of the edge.", "Coordinates of k are in the reciprocal axes of the conventional cell.", "The remaining notes are on the crystal's structure and ground state.", "The gap in r²SCAN is typically 20 to 30% too narrow, by our tests."], "structure": {"cell": {"a": 6.567, "b": 10.694, "c": 6.92, "beta": 95.12}, "sites": [["Na", "4e", 0, 0.14, 0.25], ["Au", "4e", 0, 0.4229, 0.25], ["S", "4e", 0, 0.8035, 0.25], ["S", "8f", 0.2098, 0.08, 0.9108]], "relaxed_in": "r²SCAN", "starting_structure": "a calculated one from the Open Quantum Materials Database"}, "values": {"electron_mass_mₑ": 0.59, "electron_masses_by_direction_mₑ": {"at 16° from [101]": 0.27, "along b": 1.4, "at 13° from [10−1]": 1.7}, "electron_density_of_states_mass_mₑ": 1.3, "effective_density_of_conduction_states_at_300_K_per_cm3": 3.7e+19, "conduction_bottom_at": "near k = (0.5, 0, −0.2)", "distance_to_the_next_conduction_band_eV": 0.97, "hole_mass_mₑ": 1.3, "hole_masses_by_direction_mₑ": {"at 8° from a": 0.62, "at 8° from the normal to the ab plane": 1.9, "along b": 4.5}, "hole_density_of_states_mass_mₑ": 1.7, "effective_density_of_valence_states_at_300_K_per_cm3": 5.4e+19, "valence_top_at": "Γ", "distance_to_the_next_valence_band_eV": 0.47}, "ground_state": {"method": "r²SCAN", "program": "dft", "energy_above_hull_meV_per_atom": 80, "magnetic_order": "none"}, "run_times": {"this_property": ["r²SCAN single point with band energies, 3 runs (10 atoms, 45 k-points): from 5 s (bands at 1 k-point) to 42 s (bands at 72 k-points) on 4 vCPUs, summing to 71 s.", "r²SCAN single point with band energies, 4 runs (10 atoms, 45 k-points): from 6 s to 21 s (both of those: bands at 320 k-points) on 16 vCPUs, summing to 46 s.", "BoltzTraP2, band interpolation and Boltzmann transport (10 atoms, 3 bands, 609 irreducible k-points): 29 s on 4 vCPUs (AMD EPYC).", "Together these used 19 vCPU-minutes."]}}